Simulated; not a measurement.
{"formula": "Rb3Cu3As2", "space_group": "R-3m", "property": "refractive index and optical absorption", "method": {"name": "r²SCAN+rVV10 by independent particles, moved to HSE06's gap, without excitons, local fields, phonons or spin–orbit coupling", "program": "dft", "known_error": "In our tests on 54 crystals with direct gaps over 1.2 eV, it missed the refractive index measured below the gap by 3% on average, while Abbe numbers were about a quarter too high, and absorption near the edge was often only half the measured."}, "notes": ["The onsets share the error of HSE06's gap. In our tests on 80 compounds of Cu or Ag, HSE06 missed the measured gap by 0.35 eV on average, and was usually too narrow.", "Coordinates of k are in the reciprocal axes of the conventional cell.", "The remaining notes are on the crystal's structure and ground state.", "The gap in r²SCAN+rVV10 is typically 20 to 30% too narrow, by our tests."], "caution": "Some of these results are doubtful; see the notes after them.", "values": {"refractive_index_at_long_wavelengths": 2.58, "electronic_permittivity": 6.68, "refractive_index_at_589_nm": 3.14, "refractive_index_at_589_nm_by_polarisation": {"across c": 3.28, "along c": 2.82}, "birefringence_at_long_wavelengths": 0.139, "birefringence_at_589_nm": 0.46, "abbe_number": null, "onset_of_direct_absorption_at_1_per_μm_eV": 2.21, "onset_above_band_gap_eV": 0.11, "onset_of_direct_absorption_at_10_per_μm_eV": 2.48, "direct_absorption_at_589_nm_per_μm": 0.24, "efficiency_of_an_ideal_solar_cell_0.5_μm_thick_by_direct_absorption_percent": 18.3}, "structure": {"cell": {"a": 5.943, "c": 20.659}, "sites": [["Rb", "3a", 0, 0, 0], ["Rb", "6c", 0, 0, 0.4108], ["Cu", "9d", 0.5, 0, 0.5], ["As", "6c", 0, 0, 0.2429]], "relaxed_in": "r²SCAN+rVV10", "starting_structure": "a calculated one, made by putting other elements into a structure from the Materials Project or the Crystallography Open Database and relaxing it with the learned potential PET-OMat"}, "ground_state": {"method": "r²SCAN+rVV10", "program": "dft", "energy_above_hull_meV_per_atom": 0, "magnetic_order": "none"}, "notes_on_the_results": {"notes": ["Every transition is moved up by 0.51 eV, which makes the least direct gap 2.09 eV, as in HSE06. That is also its band gap.", "The transition across r²SCAN+rVV10's least direct gap, at the zone-boundary point k = (0, 0.5, 1), is weak: its Kane energy 2|p|²/m is 0.29 eV, as a mean over polarisations (0.33 across c and 0.21 along c). The first transition at that point whose mean Kane energy is 1 eV or more lies 0.41 eV higher.", "Some polarisation reaches 1 per μm at 2.20 eV, and at 2.59 eV all of them do, a spread of 0.39 eV. By axis, it is first reached at 2.20 eV across c and 2.59 eV along c.", "Up to 9 eV, the mean ε₂, smoothed by 0.1 eV, has peaks of 8.9 at 3.2 eV, 9.9 at 4.2 eV and 5.4 at 6.3 eV.", "Light of 589 nm lies above the direct gap, so the index there is the real part of a complex one, which we haven't tested and which can change fast with the wavelength. The mean index rises by 0.7840 from 656 to 486 nm, for an Abbe number of 2.7, which doesn't count, since the crystal absorbs at or near those wavelengths.", "Sunlight (AM1.5G) offers 12.6 mA/cm² above the band gap of 2.09 eV, of which a film 500 nm thick on a mirror, with no reflection at its front, absorbs 11.1. With only the radiative loss of a perfect absorber with that gap, a film's efficiency would be 18.3%."]}, "run_times": {"this_property": ["HSE06 single point with band energies (8 atoms, 50 k-points, bands at 3 k-points): 34 s on 16 vCPUs (Intel Xeon).", "r²SCAN+rVV10 single point with independent-particle optics (8 atoms, 108 k-points, 96 bands, k·p interpolation between the k-points): 48 s on 4 vCPUs (Intel Xeon).", "r²SCAN+rVV10 single point with independent-particle optics (8 atoms, 108 k-points, 1 k-point for the optics, 15 empty bands): 30 s on 4 vCPUs (Intel Xeon).", "Together these used 14 vCPU-minutes."]}}